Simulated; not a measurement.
{"formula": "La2GeS", "space_group": "I4_1/amd", "property": "surface energy and work function", "of": {"face": "(0 0 1)", "termination": "La2GeS, with La2GeS at 3.05 Å beneath it as cut"}, "method": {"name": "r²SCAN+rVV10 on a slab", "program": "dft", "known_error": "In our r²SCAN tests, work functions were 0.2 eV too low on average and up to 0.7 (37 faces of 16 crystals), and five elements' mean surface energies within 21% of measurement; compounds' are untested."}, "notes": ["The surface stress is rough: in our test on one face of a metal, it went from 0.8 to 1.9 N/m with the mesh and the thickness.", "The cut breaks 5.4 La–Ge (3.07 Å) and 5.4 La–S (3.03 Å) bonds per nm², for the two new faces together.", "The slab is bare and stoichiometric. A learned potential (PET-OMat) chose its cut and starting positions, from which r²SCAN+rVV10 relaxed it. A reconstruction may have been missed, and no other thickness was tried."], "structure": {"origin_choice": 2, "cell": {"a": 6.062, "c": 12.199}, "sites": [["La", "8e", 0, 0.25, 0.1268], ["Ge", "4a", 0, 0.75, 0.125], ["S", "4b", 0, 0.25, 0.375]], "relaxed_in": "r²SCAN+rVV10", "starting_structure": "a calculated one from the Alexandria database", "slab": {"atoms": 24, "thickness_A": 18.3, "surface_cell": {"a": 6.06, "b": 6.06, "gamma": 90.0}}}, "values": {"surface_energy_J_per_m2": 0.79, "work_function_eV": 3.3, "tensile_surface_stress_averaged_over_directions_N_per_m": 1.0, "outer_atoms_move_out_from_slab_middle_A": {"La": -0.08, "Ge": -0.03, "S": -0.02}}, "ground_state": {"method": "r²SCAN+rVV10", "program": "dft", "energy_above_hull_meV_per_atom": 0, "magnetic_order": "none"}, "run_times": {"this_property": ["The learned potential PET-OMat, first guess at the structure, which DFT may not use (8 atoms): 9 s on 4 vCPUs (Intel Xeon).", "The learned potential PET-OMat, screening and relaxations of candidate slabs, 3 runs (at most 112 atoms): from 20 s (1 face) to 86 s (12 faces) on 16 vCPUs (Intel Xeon), summing to 2.2 min.", "r²SCAN+rVV10 relaxation in a fixed cell (24 atoms, 36 k-points, cell with vacuum, 4 steps): 4 s on one H100 GPU.", "r²SCAN+rVV10 relaxation in a fixed cell (24 atoms, 36 k-points, cell with vacuum, 4 steps): 26 s on 16 vCPUs (AMD EPYC).", "r²SCAN+rVV10 relaxation in a fixed cell (32 atoms, 18 k-points, cell with vacuum, 5 steps): 2.9 min on 4 vCPUs (Intel Xeon Platinum 8488C).", "r²SCAN+rVV10 single point (24 atoms, 81 k-points, cell with vacuum): 4 s on one H100 GPU.", "r²SCAN+rVV10 single point, 5 runs: from 55 s (8 atoms, 891 k-points) to 4.4 min (8 atoms, 990 k-points) on 4 vCPUs, summing to 9.8 min.", "Together these used 94 vCPU-minutes and 8 s of an H100.", "These runs were for 3 cuts of its faces together."]}}